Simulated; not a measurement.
{"series": "Ions by the loss of CO from W(CO)ₙ(N2), in the gas", "what_changes": "the number of CO ligands, n", "about": "These values are gathered from the members' own records, and the series may have further members that aren't given here. A pair of members is compared in the methods that have both. The methods disagree on it if two put it in opposite orders, each by more than any stated margin, and it's otherwise too close to tell if one is within that margin. Signs are counted likewise. A percentage is null where the mean size is within the margin. Agreement between methods doesn't show that they're right.", "quantities": [{"quantity": "the threshold at 0 K of dissociative ionisation, in eV", "methods_and_checks": ["A threshold is the least energy that an electron has to bring for the parts at rest, with no barrier or resonance calculated, and a negative one means that the step gives out energy. Single points in PySCF, in a triple-zeta basis with diffuse functions (quadruple zeta for CCSD(T)), on ωB97X-D3(BJ) structures, with a shared spin–orbit shift and, unless the value is vertical, zero-point energy. A member may never have been made. Each ion has the lowest form that any start reached. Other isomers weren't searched for, and may lie lower. The check that follows covers only the members that are marked as within it. On 16 measured thresholds of dissociative ionisation (of halomethanes, three hydrides and three carbonyls), ωB97M-V is off by a mean of 0.25 eV (2.1%), which passes the limit of 3% that was set beforehand, as do its trends."], "members": [{"member": "e⁻ + W(CO)(N2) → W(N2)⁺ + CO + 2 e⁻", "note": "The methods disagree on the spin of W(CO)(N2): the triplet is lower in B2GP-PLYP-D3(BJ), by up to 0.25 eV. The relaxed W(CO)(N2) is taken as the quintet in every method.", "ωB97M-V": 8.05, "PBE0-D3(BJ)": 8.72, "r²SCAN-D4": 9.0, "B2GP-PLYP-D3(BJ)": 8.37, "CCSD(T)": 8.21}, {"member": "e⁻ + W(CO)2(N2) → W(CO)(N2)⁺ + CO + 2 e⁻", "note": "CCSD(T) is unsure, since its triples move it by 1.00 eV for this value.", "ωB97M-V": 8.82, "PBE0-D3(BJ)": 9.66, "r²SCAN-D4": 10.0, "B2GP-PLYP-D3(BJ)": 9.82, "CCSD(T)": 9.16}, {"member": "e⁻ + W(CO)3(N2) → W(CO)2(N2)⁺ + CO + 2 e⁻", "note": "ωB97M-V is 0.41 eV from CCSD(T) for this value, so the main value is unsure. CCSD(T) is unsure, since its triples move it by 0.74 eV for this value.", "ωB97M-V": 9.56, "PBE0-D3(BJ)": 10.3, "r²SCAN-D4": 10.6, "B2GP-PLYP-D3(BJ)": 10.44, "CCSD(T)": 9.97}, {"member": "e⁻ + W(CO)4(N2) → W(CO)3(N2)⁺ + CO + 2 e⁻", "note": "ωB97M-V lies 0.63 eV outside the other functionals' range for this value, so the main value is unsure. In smaller compounds of transition metals where it did so, CCSD(T) usually lay towards the others.", "ωB97M-V": 9.41, "PBE0-D3(BJ)": 10.04, "r²SCAN-D4": 10.26, "B2GP-PLYP-D3(BJ)": 10.08}, {"member": "e⁻ + W(CO)5(N2) → W(CO)4(N2)⁺ + CO + 2 e⁻", "note": "ωB97M-V lies 0.63 eV outside the other functionals' range for this value, so the main value is unsure. In smaller compounds of transition metals where it did so, CCSD(T) usually lay towards the others.", "ωB97M-V": 9.53, "PBE0-D3(BJ)": 10.16, "r²SCAN-D4": 10.38, "B2GP-PLYP-D3(BJ)": 10.22}], "agreement": {"margin": 0.05, "all methods": {"on_each_member's_sign": {"agree": 5, "disagree": 0}, "on_each_pair's_order": {"agree": 9, "disagree": 0, "too_close_to_tell": 1}}, "PBE0-D3(BJ) against ωB97M-V": {"on_each_member's_sign": {"agree": 5, "disagree": 0}, "on_each_pair's_order": {"agree": 9, "disagree": 0, "too_close_to_tell": 1}, "mean_difference": 0.702, "mean_absolute_difference_as_percent_of_the_mean_size": 7.7, "mean_absolute_difference_in_changes_between_members_as_percent_of_their_mean_size": 14.2}, "r²SCAN-D4 against ωB97M-V": {"on_each_member's_sign": {"agree": 5, "disagree": 0}, "on_each_pair's_order": {"agree": 9, "disagree": 0, "too_close_to_tell": 1}, "mean_difference": 0.974, "mean_absolute_difference_as_percent_of_the_mean_size": 10.7, "mean_absolute_difference_in_changes_between_members_as_percent_of_their_mean_size": 22.8}, "B2GP-PLYP-D3(BJ) against ωB97M-V": {"on_each_member's_sign": {"agree": 5, "disagree": 0}, "on_each_pair's_order": {"agree": 9, "disagree": 0, "too_close_to_tell": 1}, "mean_difference": 0.712, "mean_absolute_difference_as_percent_of_the_mean_size": 7.8, "mean_absolute_difference_in_changes_between_members_as_percent_of_their_mean_size": 42.1}, "CCSD(T) against ωB97M-V": {"on_each_member's_sign": {"agree": 3, "disagree": 0}, "on_each_pair's_order": {"agree": 3, "disagree": 0}, "mean_difference": 0.303, "mean_absolute_difference_as_percent_of_the_mean_size": 3.4, "mean_absolute_difference_in_changes_between_members_as_percent_of_their_mean_size": 16.6}}}, {"quantity": "the threshold at 0 K of dissociative attachment, with the electron on what remains, in eV", "methods_and_checks": ["A threshold is the least energy that an electron has to bring for the parts at rest, with no barrier or resonance calculated, and a negative one means that the step gives out energy. Single points in PySCF, in a triple-zeta basis with diffuse functions (quadruple zeta for CCSD(T)), on ωB97X-D3(BJ) structures, with a shared spin–orbit shift and, unless the value is vertical, zero-point energy. A member may never have been made. Each ion has the lowest form that any start reached. Other isomers weren't searched for, and may lie lower. Thresholds of attachment aren't checked against measurements."], "members": [{"member": "e⁻ + W(CO)(N2) → W(N2)⁻ + CO", "note": "The methods disagree on the spin of W(CO)(N2): the triplet is lower in B2GP-PLYP-D3(BJ), by up to 0.25 eV. The relaxed W(CO)(N2) is taken as the quintet in every method. The sextet of W(N2)⁻ lies too close to its quartet to be sure of its spin. Its own record has more doubts.", "ωB97M-V": 0.18, "PBE0-D3(BJ)": 0.7, "r²SCAN-D4": 0.8, "B2GP-PLYP-D3(BJ)": 0.57, "CCSD(T)": 0.14}, {"member": "e⁻ + W(CO)2(N2) → W(CO)(N2)⁻ + CO", "note": "In ωB97M-V, W(CO)(N2)⁻ is a mixture of spins (⟨S²⟩ is 1.15, against 0.75 for a pure doublet), and no energy is corrected for that.", "ωB97M-V": 0.99, "PBE0-D3(BJ)": 1.28, "r²SCAN-D4": 1.28, "B2GP-PLYP-D3(BJ)": 1.33, "CCSD(T)": 0.86}, {"member": "e⁻ + W(CO)3(N2) → W(CO)2(N2)⁻ + CO", "ωB97M-V": 0.8, "PBE0-D3(BJ)": 0.83, "r²SCAN-D4": 0.78, "B2GP-PLYP-D3(BJ)": 0.75, "CCSD(T)": 0.55}, {"member": "e⁻ + W(CO)4(N2) → W(CO)3(N2)⁻ + CO", "ωB97M-V": 0.1, "PBE0-D3(BJ)": 0.12, "r²SCAN-D4": 0.05, "B2GP-PLYP-D3(BJ)": 0.26}, {"member": "e⁻ + W(CO)5(N2) → W(CO)4(N2)⁻ + CO", "ωB97M-V": -0.04, "PBE0-D3(BJ)": -0.11, "r²SCAN-D4": -0.24, "B2GP-PLYP-D3(BJ)": 0.01}], "agreement": {"margin": 0.05, "all methods": {"on_each_member's_sign": {"agree": 3, "disagree": 0, "too_close_to_tell": 2}, "on_each_pair's_order": {"agree": 9, "disagree": 0, "too_close_to_tell": 1}}, "PBE0-D3(BJ) against ωB97M-V": {"on_each_member's_sign": {"agree": 4, "disagree": 0, "too_close_to_tell": 1}, "on_each_pair's_order": {"agree": 10, "disagree": 0}, "mean_difference": 0.158, "mean_absolute_difference_as_percent_of_the_mean_size": 44.1, "mean_absolute_difference_in_changes_between_members_as_percent_of_their_mean_size": 52.5}, "r²SCAN-D4 against ωB97M-V": {"on_each_member's_sign": {"agree": 3, "disagree": 0, "too_close_to_tell": 2}, "on_each_pair's_order": {"agree": 9, "disagree": 0, "too_close_to_tell": 1}, "mean_difference": 0.128, "mean_absolute_difference_as_percent_of_the_mean_size": 55.9, "mean_absolute_difference_in_changes_between_members_as_percent_of_their_mean_size": 71.7}, "B2GP-PLYP-D3(BJ) against ωB97M-V": {"on_each_member's_sign": {"agree": 4, "disagree": 0, "too_close_to_tell": 1}, "on_each_pair's_order": {"agree": 10, "disagree": 0}, "mean_difference": 0.178, "mean_absolute_difference_as_percent_of_the_mean_size": 46.9, "mean_absolute_difference_in_changes_between_members_as_percent_of_their_mean_size": 42.4}, "CCSD(T) against ωB97M-V": {"on_each_member's_sign": {"agree": 3, "disagree": 0}, "on_each_pair's_order": {"agree": 3, "disagree": 0}, "mean_difference": -0.14, "mean_absolute_difference_as_percent_of_the_mean_size": 21.3, "mean_absolute_difference_in_changes_between_members_as_percent_of_their_mean_size": 25.9}}}]}